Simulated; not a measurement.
{"formula": "LaMg4Cu", "space_group": "P-62m", "property": "orbital make-up of the electronic states", "method": {"name": "r²SCAN, with Löwdin's projections of the states", "program": "our DFT code", "known_error": "In our tests on 61 crystals, our DFT code and VASP agreed within 0.05 eV on a centre and 1 point on a share nine times in ten, but another choice of orbitals often changes a share by 10 to 60% of itself, and typically moves a centre by 0.1 eV, or by 0.3 for an early metal's d and 0.7 for a metal's p."}, "notes": ["Our DFT code projects the states on free atoms' orbitals, made orthogonal by Löwdin's method, and our own script averages over energy, so counts and shares are approximate.", "A shell's centre is the mean energy of the middle 80% of its filled states, over all its element's atoms, and its marks are the means around their 10% and 90% points. Its count includes its share of the bonds, so a formally empty shell has one too.", "Energies are from the Fermi level, and states are counted down to −12 eV, or −17 for La 5d. A shell may have gaps between its marks, so its centre is a mean and needn't be a level. Weight in a distant band can pull a mark far out, and the centre too.", "Densities of states are of both spins, and are converged to about 5%, except beside narrow peaks and in dips. Those at the Fermi level are averaged over about 0.1 eV, so beside a steep edge they take in its tail.", "The d shell of La is wide enough to take in part of the neighbours' states, so its weight in the filled states and at the Fermi level can be too high.", "The f shell of La is empty in the free atom, so its count is mixed in from other states, and its weight in the filled states and at the Fermi level depends much on the projection."], "caution": "Some of these results are doubtful; see the notes after them.", "values": {"filled_shells": {"La 5d": {"electrons_per_atom": 3.1, "centre_eV": -1.23, "lower_mark_eV": -3.5, "upper_mark_eV": -0.1}, "La 4f": {"electrons_per_atom": 0.1, "centre_eV": -1.04, "lower_mark_eV": -3.0, "upper_mark_eV": -0.1}, "Cu 3d": {"electrons_per_atom": 9.8, "centre_eV": -2.97, "lower_mark_eV": -3.3, "upper_mark_eV": -2.5}}, "states_at_the_fermi_level_per_eV_per_atom": 0.64, "mean_states_per_eV_per_atom_in_ranges_from_the_fermi_level": {"−1.5 to 0 eV": 0.56, "−0.3 to 0 eV": 0.87, "0 to 0.3 eV": 0.51, "0 to 1.5 eV": 0.47}, "shares_at_the_fermi_level_percent": {"La 5d": 47, "La 4f": 3, "Cu 3d": 2, "the rest": 48}, "states_at_the_fermi_level_per_eV_per_atom_of_its_element": {"La 5d": 1.8, "La 4f": 0.11, "Cu 3d": 0.08}}, "structure": {"cell": {"a": 10.294, "c": 4.562}, "sites": [["La", "3f", 0.4067, 0, 0], ["Mg", "3f", 0.748, 0, 0], ["Mg", "3g", 0.1646, 0, 0.5], ["Mg", "6k", 0.1838, 0.7035, 0.5], ["Cu", "1a", 0, 0, 0], ["Cu", "2c", "1/3", "2/3", 0]], "relaxed_in": "r²SCAN", "starting_structure": "a calculated one from the Materials Project"}, "ground_state": {"method": "r²SCAN", "program": "our DFT code", "energy_above_hull_meV_per_atom": 11, "magnetic_order": "none"}, "notes_on_the_results": {"notes": ["Within 1.5 eV of the Fermi level the density of states, per eV and atom and averaged over about 0.1 eV, is highest (0.96) at −0.15 eV. It stays above half of that from −0.62 to +0.18 eV. Within 1.5 eV of the Fermi level it is lowest (0.34) at +0.40 eV.", "The rest of the states lies in shells that aren't named, such as most elements' outer s, or in no orbital, as between the atoms. At the Fermi level it is so large that the named shells are a poor description. Most metals' empty p shells aren't projected on, so their neighbours' counts and shares take in part of that weight.", "The remaining notes are on the crystal's structure and ground state.", "Learned potentials relaxed some other structures of this formula and put them higher, and DFT didn't calculate them, so one may still be lower."]}, "run_times": {"this_property": ["Our DFT code, r²SCAN single point with density of states (18 atoms, 128 k-points, 960-point k-mesh for the density of states): 51 s on 16 vCPUs (AMD EPYC)."]}}